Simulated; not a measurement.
{"formula": "K2MnVF6", "space_group": "Fm-3m", "property": "magnetic ground state among collinear orders", "method": {"name": "r²SCAN+U (U = 1.7 eV on Mn and 1 eV on V)", "program": "dft", "known_error": "On oxides and halides with a U in our tests, it told rightly whether a magnet has a net moment or is an antiferromagnet in 158 of 184, missed measured ordered moments by 0.3 μB on average, and gave an order to 10 of 11 that really have none. Its competing phases and elements may have used any of our builds. Put on one zero, their energies agreed within 0.13 meV per atom in nine of ten, but about one magnetic run in fifty ended in another state."}, "notes": ["The moments are spins alone, and a site's is that within a sphere whose radius is about 0.4 of its atom's shortest bond.", "In our tests on five chlorides and bromides, the gap in r²SCAN with a U was up to 1.5 eV too narrow. We have tested no fluoride, whose gap may be several eV too narrow."], "caution": "Some of these results are doubtful; see the notes after them.", "values": {"magnetic_order": "ferrimagnetic", "kind_of_order_is_decided_in_this_method": true, "net_moment_μB_per_formula_unit": 2.0, "magnetisation_T": 0.16, "site_moments_μB": {"Mn": 4.23, "V": -2.24}, "list_of_orders": [{"order": "the ground state's order (spins opposed in all of the Mn–V pairs at 4.16 Å)", "energy_meV_per_magnetic_atom": -3.3}, {"order": "spins opposed in 2/3 of the Mn–V pairs at 4.16 Å", "energy_meV_per_magnetic_atom": -2.3}, {"order": "spins opposed in half of the Mn–V pairs at 4.16 Å", "energy_meV_per_magnetic_atom": -2.0}, {"order": "spins opposed in 1/3 of the Mn–V pairs at 4.16 Å", "energy_meV_per_magnetic_atom": -1.2}, {"order": "parallel spins", "energy_meV_per_magnetic_atom": 0}]}, "structure": {"cell": {"a": 8.321}, "sites": [["K", "8c", 0.25, 0.25, 0.25], ["Mn", "4a", 0, 0, 0], ["V", "4b", 0.5, 0.5, 0.5], ["F", "24e", 0.2516, 0, 0]], "relaxed_in": "r²SCAN+U (U = 1.7 eV on Mn and 1 eV on V)", "starting_structure": "a calculated one from the Alexandria database"}, "ground_state": {"method": "r²SCAN+U", "program": "dft", "energy_above_hull_meV_per_atom": 3}, "notes_on_the_results": {"notes": ["By their coarse meshes of k-points, the list's energies can be several meV off.", "Spins are opposed in all of the Mn–V pairs at 4.16 Å and in none of the Mn–Mn pairs at 5.88 Å. The pairs that F bridges at over 140° are Mn–F–V at 4.16 Å (180°), all opposed.", "This is the lowest state found from six collinear starts. The list's distances and energies, per Mn or V atom, are from rougher runs with fewer k-points, on the structure relaxed from parallel spins. With the two compared states relaxed and with the full k-points, this state lies 3.7 meV per Mn or V atom below parallel spins. The list leaves out further states, from −0.8 up."]}}